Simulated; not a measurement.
{"formula": "K3NaCe2S6", "space_group": "C2/m", "property": "spin–orbit splittings at the band edges", "method": {"name": "r²SCAN with spin–orbit coupling", "program": "dft", "known_error": "In our tests on 11 semiconductors with no atom heavier than tellurium, r²SCAN's split-off energies were typically 5% under the measured ones (in Carrier and Wei, arXiv:cond-mat/0403409), while its gaps are usually too narrow, and its spin splittings have had only one test against measurement (Sakano et al., arXiv:1205.3005)."}, "notes": ["The bands, and so the gap, were made self-consistent with spin–orbit coupling, with no atom moved.", "The crystal has an inversion, which with time reversal keeps every level twofold, so no band's spins are split.", "Coordinates of k are in the reciprocal axes of the conventional cell.", "The remaining notes are on the crystal's structure and ground state.", "r²SCAN leaves the 4f electron of trivalent Ce at the Fermi level, which can make an insulator a metal. A partly filled 4f shell has several states in r²SCAN, and a calculation can end in one that is up to 0.1 eV per atom above the lowest.", "The gap in r²SCAN+rVV10 is typically 20 to 30% too narrow, by our tests."], "caution": "The crystal's structure or ground state is in some doubt; see the notes after the results.", "values": {"r²SCAN_gap_without_the_coupling_eV": 1.56, "r²SCAN_gap_with_the_coupling_eV": 1.48, "valence_top_at": "zone-boundary point k = (0.5, 0.5, 0)", "conduction_bottom_at": "near k = (0, 0.17, 0.5)", "valence_spin_splitting_meV": 0, "valence_spin_splitting_coefficient_α_eV_Å": 0, "conduction_spin_splitting_meV": 0, "conduction_spin_splitting_coefficient_α_eV_Å": 0}, "structure": {"cell": {"a": 7.139, "b": 12.357, "c": 7.584, "beta": 108.17}, "sites": [["K", "2a", 0, 0, 0], ["K", "4g", 0, 0.3424, 0], ["Na", "2d", 0, 0.5, 0.5], ["Ce", "4h", 0, 0.1674, 0.5], ["S", "4i", 0.2131, 0, 0.7033], ["S", "8j", 0.2476, 0.3216, 0.7073]], "relaxed_in": "r²SCAN+rVV10", "starting_structure": "a calculated one from the Alexandria database"}, "ground_state": {"method": "r²SCAN+rVV10", "program": "dft", "energy_above_hull_meV_per_atom": 0, "magnetic_order": "none"}, "notes_on_the_results": {"notes": ["Without the coupling, neither edge is a threefold level that lies clear of the other bands, so no split-off energy is given.", "The remaining notes are on the crystal's structure and ground state.", "Its Ce comes out tetravalent, with no moment, which is doubtful in a compound without N, O, F or Cl: in our tests Ce was trivalent in all 30 such compounds that had a gap and a measured structure, though most of their formulas ask for that. So the real crystal, if it exists, may have moments on Ce, and then a narrower gap or none, whatever the method's usual error."]}, "run_times": {"this_property": ["r²SCAN single point, 2 runs (12 atoms): 7 s (30 k-points) and 33 s (135 k-points) on 4 vCPUs.", "r²SCAN single point with band energies, 2 runs (12 atoms, 30 k-points): 6 s (bands at 72 k-points) and 7 s (bands at 77 k-points) on 16 vCPUs (AMD EPYC).", "r²SCAN single point with band energies (12 atoms, 30 k-points, bands at 34 k-points): 11 s on 4 vCPUs (AMD EPYC).", "r²SCAN+SOC single point with band energies (12 atoms, 30 k-points, with a search for the band edges over many further k-points): 22 s on 16 vCPUs (Intel Xeon).", "Together these used 13 vCPU-minutes."]}}